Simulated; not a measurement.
{"formula": "SrTb2S4", "space_group": "Pnma", "property": "orbital make-up of the electronic states", "method": {"name": "r²SCAN, with Löwdin's projections of the states", "program": "our DFT code", "known_error": "In our tests on 61 crystals, our DFT code and VASP agreed within 0.05 eV on a centre and 1 point on a share nine times in ten, but another choice of orbitals often changes a share by 10 to 60% of itself, and typically moves a centre by 0.1 eV, or by 0.3 for an early metal's d and 0.7 for a metal's p."}, "notes": ["Our DFT code projects the states on free atoms' orbitals, made orthogonal by Löwdin's method, and our own script averages over energy, so counts and shares are approximate.", "A shell's centre is the mean energy of the middle 80% of its filled states, over all its element's atoms, and its marks are the means around their 10% and 90% points. Its count includes its share of the bonds, so a formally empty shell has one too.", "Energies are from the valence-band top, and states are counted down to −17 eV. A shell may have gaps between its marks, so its centre is a mean and needn't be a level. Weight in a distant band can pull a mark far out, and the centre too.", "The shares of the highest filled and the lowest empty state are means over any states that are degenerate with them. Those within 0.3 eV can differ, since a flatter band nearby can outweigh that state.", "The rest of the states lies in shells that aren't named, such as most elements' outer s, or in no orbital, as between the atoms. Most metals' empty p shells aren't projected on, so their neighbours' counts and shares take in part of that weight.", "The empty d shell of Sr is projected on for the shares, and not for the counts.", "The d shells of Sr and Tb are wide enough to take in part of the neighbours' states, so their weight in the filled states can be too high.", "The remaining notes are on the crystal's structure and ground state.", "Tb is calculated as trivalent, with its 4f electrons held in the core, so their moment and levels are left out. Its PAW file is pslibrary's, regenerated with an added f projector that was set by agreement with VASP.", "The gap in r²SCAN is usually too narrow, but the 4f levels that are left out, above all Pr's and Tb's, can really lie inside a wide gap, and make the real one narrower still."], "structure": {"cell": {"a": 12.038, "b": 4.007, "c": 14.391}, "sites": [["Sr", "4c", 0.2428, 0.25, 0.1614], ["Tb", "4c", 0.0691, 0.25, 0.39], ["Tb", "4c", 0.0807, 0.25, 0.8988], ["S", "4c", 0.0852, 0.25, 0.579], ["S", "4c", 0.2922, 0.25, 0.8242], ["S", "4c", 0.3692, 0.25, 0.5268], ["S", "4c", 0.478, 0.25, 0.284]], "relaxed_in": "r²SCAN", "starting_structure": "a calculated one from the Materials Project"}, "values": {"filled_shells": {"Tb 5d": {"electrons_per_atom": 1.8, "centre_eV": null, "lower_mark_eV": null, "upper_mark_eV": -1.1}, "S 3p": {"electrons_per_atom": 4.9, "centre_eV": -1.8, "lower_mark_eV": -3.1, "upper_mark_eV": -0.6}}, "shares_within_0.3_eV_of_the_valence_band_top_percent": {"S 3p": 94, "Tb 5d": 3, "Sr 4d": 1, "the rest": 2}, "shares_within_0.3_eV_of_the_conduction_band_bottom_percent": {"Tb 5d": 61, "Sr 4d": 24, "S 3p": 7, "the rest": 8}, "shares_of_the_highest_filled_state_percent": {"S 3p": 96, "Tb 5d": 2, "the rest": 2}, "shares_of_the_lowest_empty_state_percent": {"Tb 5d": 61, "Sr 4d": 26, "S 3p": 5, "the rest": 9}}, "ground_state": {"method": "r²SCAN", "program": "our DFT code", "energy_above_hull_meV_per_atom": 0, "magnetic_order_without_4f_moments": "none"}, "notes_on_the_results": {"notes": ["Part of Tb 5d lies far down, among the s bands, which pull its lower mark down to −11.5 eV, and can pull its centre too, which comes out at −3.27 eV, so neither is given as a value."]}, "run_times": {"this_property": ["Our DFT code, r²SCAN single point with density of states, 2 runs (28 atoms, 54 k-points, 280-point k-mesh for the density of states): 80 to 85 s each on 16 vCPUs (AMD EPYC).", "Of these, the runs added for the analysis of the shells (methods run: r²SCAN) used 21 vCPU-minutes.", "Of these, the runs added for the analysis of the band edges (methods run: r²SCAN) used 23 vCPU-minutes.", "A calculation may also rest on runs that weren't added for it."]}}